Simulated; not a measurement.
{"formula": "Fe2CrBr8", "space_group": "Cm", "property": "magnetic ground state among collinear orders", "method": {"name": "r²SCAN+U+rVV10 (U = 2.5 eV on Fe and 1 eV on Cr)", "program": "dft", "known_error": "On oxides and halides with a U in our tests, it told rightly whether a magnet has a net moment or is an antiferromagnet in 158 of 184, missed measured ordered moments by 0.3 μB on average, and gave an order to 10 of 11 that really have none. Its competing phases and elements may have used any of our builds. Put on one zero, their energies agreed within 0.13 meV per atom in nine of ten, but about one magnetic run in fifty ended in another state."}, "notes": ["The moments are spins alone, and a site's is that within a sphere whose radius is about 0.4 of its atom's shortest bond.", "A label such as Fe1 counts that element's sites, in the structure's order.", "In our tests on five chlorides and bromides, the gap in r²SCAN with a U was up to 1.5 eV too narrow.", "With a U, an order of the d orbitals can distort a crystal far more than it really does."], "caution": "Some of these results are doubtful; see the notes after them.", "structure": {"cell": {"a": 13.525, "b": 7.598, "c": 6.271, "beta": 90.87}, "sites": [["Fe", "2a", 0, 0, 0], ["Fe", "2a", 0.3347, 0, 0.1891], ["Cr", "2a", 0.164, 0, 0.5899], ["Br", "2a", 0.3238, 0, 0.7984], ["Br", "2a", 0.5012, 0, 0.2956], ["Br", "2a", 0.8367, 0, 0.8998], ["Br", "2a", 0.9979, 0, 0.3806], ["Br", "4b", 0.0886, 0.2352, 0.8324], ["Br", "4b", 0.2329, 0.2344, 0.3599]], "relaxed_in": "r²SCAN+U+rVV10 (U = 2.5 eV on Fe and 1 eV on Cr)", "starting_structure": "a calculated one from the Alexandria database"}, "values": {"magnetic_order": "antiferromagnetic", "kind_of_order_is_decided_in_this_method": true, "net_moment_μB_per_formula_unit": 0.0, "site_moments_μB": {"Fe1": [3.84, -3.84], "Fe2": [3.49, -3.49], "Cr": [2.92, -2.92], "Br4": [0.13, -0.13], "Br1": [0.06, -0.06], "Br3": [0.19, -0.19], "Br2": [0.05, -0.05], "Br5": [0.14, -0.14], "Br6": [0.07, -0.07]}, "list_of_orders": [{"order": "the ground state's order (spins opposed in all of the Cr–Fe2 pairs at 3.39 Å, all of the Cr–Fe1 pairs at 3.46 Å and all of the Fe1–Fe2 pairs at 4.58 Å)", "energy_meV_per_magnetic_atom": -16.0}, {"order": "spins opposed in all of the Cr–Fe2 pairs at 3.39 Å, all of the Cr–Fe1 pairs at 3.46 Å and half of the Fe1–Fe2 pairs at 4.58 Å", "energy_meV_per_magnetic_atom": -14.4}, {"order": "Cr opposed to Fe (spins opposed in all of the Cr–Fe2 pairs at 3.39 Å, all of the Cr–Fe1 pairs at 3.46 Å and none of the Fe1–Fe2 pairs at 4.58 Å)", "energy_meV_per_magnetic_atom": -11.9}, {"order": "parallel spins", "energy_meV_per_magnetic_atom": 0}]}, "ground_state": {"method": "r²SCAN+U+rVV10", "program": "dft", "energy_above_hull_meV_per_atom": 100}, "notes_on_the_results": {"notes": ["By their coarse meshes of k-points, the list's energies can be several meV off.", "The crystal's relaxation began in space group C2/m with 11 atoms in the primitive cell, and didn't keep that symmetry.", "Spins are opposed in all of the Cr–Fe1 pairs at 3.42 Å and in all of the Cr–Fe2 pairs at 3.44 Å. The spins form alternating (100) layers, 2.3 Å apart.", "This is the lowest state found from 25 collinear starts. The list's distances and energies, per Fe or Cr atom, are from rougher runs with fewer k-points, on the structure relaxed from parallel spins. With the two compared states relaxed and with the full k-points, this state lies 18.8 meV per Fe or Cr atom below parallel spins. The list leaves out further states, from −11.1 up.", "The electrons with a U may settle in several states, and this is the lowest that a search found in this cell. The orbitals with a U have less symmetry than the starting structure, and the atoms were free to follow. A run that starts from free atoms' orbitals, with high parallel spins, ends instead in another insulating state. That lies 2 meV per atom above the lowest state that a search of the orbitals finds, with both on a starting guess that a learned potential had relaxed and DFT hadn't."]}}